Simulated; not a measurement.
{"material": "amorphous In₀.₇B₀.₃O₁.₀₉N₀.₂₇ on 4H-SiC", "family": "amorphous insulators on GaN and silicon carbide", "design": {"channel": "4H-SiC", "host": "In", "guest": "B", "share": 0.3, "nitrogen": 0.2}, "what": "one cell of amorphous In₀.₇B₀.₃O₁.₀₉N₀.₂₇", "formula": "In37B16N15O57", "method": "Quenched from the melt with the learned potential PET-MAD, which also gave the vibrations, and relaxed with its cell in r²SCAN (our DFT code). The gap with vibrations is from one snapshot, so its difference from the gap at rest is noisy. A gap is at Γ. It passes over one filled level for every 20 anions, and up to as many empty ones that are spread over fewer than ten atoms. The optical permittivity is from r²SCAN in VASP.", "check_against_measurements": {"summary": "Barriers for holes were compared with 18 photoemission values from three groups, mostly of simple oxides on GaN. A change of insulator within one group's values was 0.63 eV off, against 1.03 eV for predicting no change, but among the metal oxides alone it was hardly better than predicting no change. Barriers for electrons failed the same check (1.6 eV off, no better than no change), and oxynitrides, the interface's own dipole and the other properties are unchecked.", "properties": {"barrier for holes": {"bar": "missed, with an error in a change of 0.63 eV, where 0.5 was allowed and predicting no change gives 1.03", "least_change_taken_as_resolved": "0.65 eV"}}, "failed": {"barrier for electrons": "an error in a change of 1.63 eV, against a bar of 0.50 and 1.60 for predicting no change"}}, "caveats": ["By our own rule, a cell is partly crystallised if its cations' strongest Bragg peak is over half a perfect crystal's. Glassy ones have 0.15 to 0.4 of it, and some lie between.", "The hybrid's gaps of these glasses can miss those of real films by about 2 eV either way. Silica's is 9.9 eV against a measured 8.9 (Afanas'ev and Stesmans, 2000), and MgO's barriers on GaN are 2.3 eV for holes and 0.1 for electrons, against a measured 1.2 and 2.8 (Supardan and colleagues, 2019)."], "caution": "Some of these results are doubtful; see the notes after them.", "quench_ps": 14.4, "partly_crystallised": false, "density_g_cm3": 5.477, "optical_permittivity_zz": 4.115, "gap_ev": {"r2scan": 1.437, "hse06": 2.307, "dielectric_dependent_pbe0": 2.972, "dielectric_dependent_pbe0_with_vibrations": 2.796}, "cations": {"B": {"anions_around": 3.125, "median_bond_angstrom": 1.401}, "In": {"anions_around": 4.865, "median_bond_angstrom": 2.144}}, "largest_force_left_ev_angstrom": 0.039, "structure_from_learned_potential": {"lattice_angstrom": [[11.933, 0.0, 0.0], [0.0, 11.933, 0.0], [0.0, 0.0, 11.933]], "sites_fractional": [["In", 0.6725, 0.192, 0.8241], ["O", 0.3829, 0.5141, 0.403], ["In", 0.5786, 0.4858, 0.2755], ["O", 0.1098, 0.2496, 0.322], ["In", 0.8029, 0.4147, 0.6441], ["O", 0.6094, 0.2141, 0.0986], ["O", 0.679, 0.7835, 0.7309], ["B", 0.5617, 0.1197, 0.1585], ["B", 0.1397, 0.1432, 0.2812], ["O", 0.6666, 0.3693, 0.9223], ["O", 0.4611, 0.3956, 0.1649], ["O", 0.3694, 0.4315, 0.585], ["In", 0.5112, 0.0195, 0.6486], ["B", 0.7196, 0.4597, 0.8794], ["O", 0.4884, 0.6284, 0.183], ["B", 0.7199, 0.76, 0.3425], ["O", 0.5333, 0.0235, 0.0811], ["In", 0.1274, 0.3166, 0.6558], ["O", 0.2666, 0.222, 0.6807], ["B", 0.956, 0.8206, 0.7979], ["O", 0.4303, 0.7531, 0.6688], ["O", 0.0866, 0.9565, 0.5772], ["O", 0.6128, 0.5624, 0.4239], ["In", 0.3464, 0.5353, 0.1412], ["N", 0.9864, 0.3677, 0.0569], ["O", 0.0382, 0.5731, 0.2217], ["B", 0.3748, 0.4199, 0.4705], ["In", 0.4678, 0.7846, 0.2602], ["N", 0.8081, 0.9337, 0.0131], ["O", 0.1296, 0.8249, 0.376], ["O", 0.9253, 0.7148, 0.7642], ["B", 0.6155, 0.5289, 0.5333], ["In", 0.6034, 0.6385, 0.038], ["O", 0.376, 0.4628, 0.9706], ["O", 0.8843, 0.207, 0.143], ["O", 0.6876, 0.5342, 0.1447], ["B", 0.9172, 0.3245, 0.1448], ["In", 0.355, 0.2837, 0.2543], ["O", 0.9905, 0.5331, 0.4671], ["N", 0.8584, 0.3835, 0.2306], ["In", 0.8123, 0.7616, 0.6207], ["O", 0.0348, 0.8402, 0.876], ["In", 0.9313, 0.3188, 0.8999], ["In", 0.9544, 0.8315, 0.0357], ["N", 0.6387, 0.8333, 0.2808], ["O", 0.8861, 0.9021, 0.7486], ["In", 0.3453, 0.7694, 0.9945], ["N", 0.1229, 0.3849, 0.4691], ["In", 0.9006, 0.0853, 0.0242], ["O", 0.4605, 0.1413, 0.2223], ["In", 0.1765, 0.0053, 0.9249], ["O", 0.8081, 0.7071, 0.2904], ["In", 0.1856, 0.7668, 0.221], ["In", 0.6736, 0.9148, 0.1247], ["O", 0.8841, 0.0986, 0.5837], ["O", 0.7434, 0.2218, 0.6571], ["O", 0.8643, 0.9506, 0.3839], ["O", 0.2669, 0.6284, 0.301], ["O", 0.0788, 0.0524, 0.2989], ["N", 0.9584, 0.7327, 0.5173], ["O", 0.7137, 0.7683, 0.4582], ["In", 0.597, 0.2783, 0.4961], ["In", 0.1438, 0.4973, 0.336], ["O", 0.5884, 0.6174, 0.6067], ["O", 0.2376, 0.7681, 0.6837], ["O", 0.0893, 0.3569, 0.8278], ["In", 0.9538, 0.8021, 0.3463], ["In", 0.6913, 0.987, 0.3888], ["O", 0.7241, 0.1463, 0.4739], ["N", 0.8284, 0.4464, 0.8245], ["O", 0.3223, 0.9082, 0.8985], ["In", 0.217, 0.0572, 0.6412], ["In", 0.3447, 0.0263, 0.1526], ["O", 0.6616, 0.0785, 0.2337], ["B", 0.9284, 0.6147, 0.5225], ["In", 0.9125, 0.5895, 0.8799], ["In", 0.1016, 0.4983, 0.0739], ["N", 0.5982, 0.0218, 0.8075], ["O", 0.2482, 0.633, 0.5002], ["O", 0.4214, 0.5092, 0.7801], ["O", 0.8927, 0.6575, 0.0349], ["In", 0.9426, 0.0682, 0.7457], ["O", 0.6082, 0.3211, 0.3304], ["N", 0.6388, 0.4226, 0.5842], ["B", 0.1215, 0.4677, 0.8185], ["In", 0.7314, 0.2567, 0.2277], ["O", 0.227, 0.6498, 0.0722], ["In", 0.3102, 0.5906, 0.6585], ["In", 0.8596, 0.557, 0.1882], ["O", 0.228, 0.4175, 0.1934], ["N", 0.3507, 0.9455, 0.6518], ["O", 0.0212, 0.804, 0.1863], ["In", 0.5595, 0.6597, 0.774], ["O", 0.1067, 0.1825, 0.511], ["N", 0.454, 0.6492, 0.9222], ["N", 0.853, 0.1628, 0.8678], ["O", 0.2424, 0.1464, 0.2298], ["N", 0.9648, 0.3703, 0.6025], ["O", 0.1094, 0.0816, 0.7832], ["O", 0.8377, 0.5854, 0.5845], ["O", 0.1798, 0.4923, 0.7235], ["B", 0.1136, 0.2692, 0.4342], ["B", 0.3284, 0.6277, 0.4088], ["B", 0.4114, 0.5383, 0.8926], ["O", 0.0505, 0.9994, 0.0391], ["In", 0.7051, 0.8938, 0.8668], ["N", 0.337, 0.8511, 0.1623], ["O", 0.5729, 0.9375, 0.5089], ["O", 0.3071, 0.1043, 0.0006], ["O", 0.088, 0.5453, 0.8975], ["N", 0.4921, 0.2325, 0.8562], ["O", 0.6762, 0.5684, 0.885], ["O", 0.411, 0.7218, 0.4125], ["B", 0.7843, 0.1556, 0.5732], ["B", 0.0164, 0.4281, 0.5154], ["O", 0.6111, 0.8053, 0.9969], ["In", 0.9993, 0.0417, 0.4521], ["B", 0.3375, 0.8292, 0.672], ["In", 0.5432, 0.7639, 0.5213], ["In", 0.132, 0.7837, 0.5422], ["In", 0.4522, 0.0561, 0.9119], ["In", 0.418, 0.3063, 0.7094], ["In", 0.509, 0.3296, 0.0032], ["O", 0.3821, 0.3168, 0.4222], ["O", 0.4992, 0.1872, 0.6034]]}, "structure_after_r2scan": {"lattice_angstrom": [[11.674, -0.022, -0.189], [-0.022, 11.888, 0.18], [-0.189, 0.18, 12.116]], "sites_fractional": [["In", 0.6741, 0.1887, 0.8205], ["O", 0.3666, 0.5162, 0.3989], ["In", 0.5572, 0.4812, 0.2781], ["O", 0.2074, 0.2113, 0.3683], ["In", 0.8083, 0.4042, 0.6538], ["O", 0.6097, 0.2151, 0.1059], ["O", 0.7021, 0.7746, 0.7383], ["B", 0.5605, 0.1187, 0.1609], ["B", 0.1552, 0.1416, 0.2866], ["O", 0.6755, 0.3836, 0.9418], ["O", 0.4513, 0.3886, 0.1612], ["O", 0.3768, 0.434, 0.5822], ["In", 0.515, 0.0108, 0.6458], ["B", 0.7195, 0.4736, 0.8883], ["O", 0.4683, 0.6212, 0.1771], ["B", 0.712, 0.7532, 0.3411], ["O", 0.5312, 0.0257, 0.0818], ["In", 0.1239, 0.2891, 0.6948], ["O", 0.2796, 0.2161, 0.6845], ["B", 0.9732, 0.8546, 0.79], ["O", 0.4394, 0.7525, 0.6628], ["O", 0.0831, 0.9393, 0.5857], ["O", 0.5963, 0.5541, 0.4298], ["In", 0.3236, 0.5198, 0.1256], ["N", 0.9632, 0.4134, 0.0707], ["O", 0.0105, 0.5877, 0.24], ["B", 0.3822, 0.425, 0.4698], ["In", 0.4611, 0.7781, 0.2512], ["N", 0.81, 0.9433, 0.0172], ["O", 0.1209, 0.85, 0.3777], ["O", 0.9554, 0.7543, 0.7362], ["B", 0.6148, 0.5212, 0.5393], ["In", 0.5951, 0.6368, 0.0426], ["O", 0.3735, 0.4627, 0.9643], ["O", 0.8807, 0.2273, 0.121], ["O", 0.6794, 0.5313, 0.1583], ["B", 0.9172, 0.3381, 0.1523], ["In", 0.3477, 0.277, 0.2601], ["O", 0.9829, 0.5103, 0.475], ["N", 0.8775, 0.3602, 0.2616], ["In", 0.8172, 0.7574, 0.6086], ["O", 0.0613, 0.8655, 0.8651], ["In", 0.9223, 0.3427, 0.9213], ["In", 0.9675, 0.8508, 0.0217], ["N", 0.6326, 0.8309, 0.2797], ["O", 0.885, 0.9325, 0.7749], ["In", 0.3315, 0.77, 0.9885], ["N", 0.114, 0.3631, 0.4602], ["In", 0.9006, 0.0961, 0.0199], ["O", 0.4569, 0.1361, 0.224], ["In", 0.1742, 0.0191, 0.9081], ["O", 0.7955, 0.6958, 0.2891], ["In", 0.1861, 0.7852, 0.2306], ["In", 0.6759, 0.9143, 0.125], ["O", 0.8819, 0.0758, 0.5674], ["O", 0.7589, 0.1974, 0.6534], ["O", 0.8625, 0.9337, 0.3757], ["O", 0.2389, 0.6331, 0.3064], ["O", 0.0561, 0.0893, 0.3005], ["N", 0.9593, 0.7148, 0.5019], ["O", 0.7099, 0.7548, 0.4554], ["In", 0.5905, 0.2762, 0.4872], ["In", 0.1265, 0.4838, 0.3297], ["O", 0.6008, 0.6114, 0.6107], ["O", 0.2428, 0.7569, 0.6845], ["O", 0.0883, 0.3555, 0.8518], ["In", 0.9512, 0.7832, 0.3332], ["In", 0.6888, 0.9779, 0.3884], ["O", 0.7152, 0.14, 0.4661], ["N", 0.8226, 0.4633, 0.8233], ["O", 0.3221, 0.9161, 0.896], ["In", 0.2148, 0.0524, 0.637], ["In", 0.3392, 0.0321, 0.1348], ["O", 0.6638, 0.0741, 0.2357], ["B", 0.9361, 0.5985, 0.5297], ["In", 0.9143, 0.6143, 0.8323], ["In", 0.0465, 0.5707, 0.0641], ["N", 0.6002, 0.0175, 0.8065], ["O", 0.2417, 0.6332, 0.5033], ["O", 0.4299, 0.5147, 0.7808], ["O", 0.923, 0.6824, 0.9883], ["In", 0.924, 0.1017, 0.7352], ["O", 0.6242, 0.3264, 0.3284], ["N", 0.6428, 0.4114, 0.5851], ["B", 0.122, 0.4645, 0.8247], ["In", 0.74, 0.2438, 0.2372], ["O", 0.211, 0.6533, 0.0709], ["In", 0.3049, 0.5813, 0.6598], ["In", 0.8398, 0.529, 0.2386], ["O", 0.2239, 0.4065, 0.2114], ["N", 0.3496, 0.94, 0.646], ["O", 0.0201, 0.8064, 0.1774], ["In", 0.5623, 0.6632, 0.7736], ["O", 0.1095, 0.1651, 0.5293], ["N", 0.4459, 0.6555, 0.9191], ["N", 0.854, 0.1861, 0.8693], ["O", 0.2241, 0.1443, 0.198], ["N", 0.9723, 0.3503, 0.6162], ["O", 0.1007, 0.1064, 0.7673], ["O", 0.8604, 0.5785, 0.613], ["O", 0.1856, 0.473, 0.7313], ["B", 0.1428, 0.2479, 0.4556], ["B", 0.3118, 0.628, 0.4061], ["B", 0.4097, 0.5426, 0.8899], ["O", 0.0568, 0.0135, 0.0307], ["In", 0.7149, 0.8921, 0.8683], ["N", 0.331, 0.8551, 0.1518], ["O", 0.5786, 0.9261, 0.5131], ["O", 0.3097, 0.1162, 0.983], ["O", 0.0827, 0.5541, 0.8801], ["N", 0.503, 0.2374, 0.8563], ["O", 0.6739, 0.5809, 0.8959], ["O", 0.3987, 0.723, 0.404], ["B", 0.7839, 0.1392, 0.5603], ["B", 0.0185, 0.4027, 0.5219], ["O", 0.6181, 0.8035, 0.0009], ["In", 0.005, 0.0191, 0.4476], ["B", 0.3407, 0.823, 0.6685], ["In", 0.5376, 0.751, 0.5137], ["In", 0.1306, 0.7775, 0.5399], ["In", 0.4559, 0.0572, 0.906], ["In", 0.4315, 0.3052, 0.7042], ["In", 0.5143, 0.3309, 0.0042], ["O", 0.4139, 0.3271, 0.422], ["O", 0.5082, 0.1815, 0.6064]]}, "notes_on_the_results": {"known_limit": "Against 12 measured cases on GaN and SiC, ten of this method's conduction edges were within about 0.8 eV, as often high as low. MgO's was about 3 eV too low, and that of an oxide of Al and Ti 1.5 eV too high. So a change in the barrier for electrons between insulators was no better than predicting none. "}, "run_times": ["r²SCAN and HSE06 on the channel's crystal in our DFT code (8 atoms): 8 s on 16 vCPUs (Intel Xeon).", "melt, quench and vibrations of the glass with PET-MAD, 6 runs (125 atoms): 2,377 to 2,648 s each on 4 vCPUs (AMD EPYC).", "r²SCAN relaxation of the glass in our DFT code, 6 runs (125 atoms): 367 to 990 s each on 16 vCPUs (AMD EPYC, Intel Xeon).", "levels of the glass in our DFT code, once with HSE06 and twice with dielectric-dependent PBE0, 5 runs (125 atoms): 336 to 1,055 s each on 16 vCPUs (AMD EPYC, Intel Xeon).", "melt and quench of the insulator on the channel with PET-MAD, 10 runs (297 atoms): 1,058 to 1,711 s each on 16 vCPUs (AMD EPYC, Intel Xeon).", "r²SCAN relaxation of the stack in our DFT code, 10 runs (393 atoms): 274 to 633 s each on 16 vCPUs (AMD EPYC, Intel Xeon)."]}